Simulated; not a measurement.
{"formula": "GaTe", "space_group": "C2/m", "property": "sound speeds, the Debye temperature, and rough estimates of the thermal conductivity", "method": {"name": "Christoffel's equation for sound, starting from the crystal as relaxed in LAK", "program": "VASP 6.6.1", "in_general": "The elastic constants, from strained cells in the ground state's own method, give the speeds and the Debye temperature. Cahill's model gives the conductivity of a glass, and Slack's formula a rough one for the crystal, with no scattering calculated and the anharmonicity guessed from Poisson's ratio. In our test on 51 measured crystals, with r²SCAN's elastic constants, Slack's was typically off by a factor of 2.6, either way. The ground state's own program gives the stresses. Our own scripts fit the elastic constants to them, and apply the published formulas."}, "values": {"longitudinal_sound_speed_of_a_polycrystal_in_km/s": null, "shear_sound_speed_of_a_polycrystal_in_km/s": null, "Debye_mean_of_the_sound_speeds_in_km/s": null, "highest_sound_speed_in_any_direction_in_km/s": null, "lowest_sound_speed_in_any_direction_in_km/s": null, "acoustic_impedance_of_a_polycrystal_in_MRayl": null, "Debye_temperature_from_the_elastic_constants_in_K": null, "least_lattice_thermal_conductivity_at_300_K_by_Cahill's_model_in_W/(m_K)": null, "lattice_thermal_conductivity_at_300_K_by_Slack's_formula_in_W/(m_K)": null}, "structure": {"cell": {"a": 18.285, "b": 4.183, "c": 10.956, "beta": 106.08}, "sites": [["Ga", "4i", 0.0627, 0, 0.0814], ["Ga", "4i", 0.2627, 0, 0.6977], ["Ga", "4i", 0.3643, 0, 0.5887], ["Te", "4i", 0.0414, 0, 0.3207], ["Te", "4i", 0.3355, 0, 0.3326], ["Te", "4i", 0.3467, 0, 0.9445]], "relaxed_in": "LAK", "starting_structure": "a measured one from the Crystallography Open Database"}, "notes_on_the_results": {"notes": ["Sound, from the elastic constants by VASP's LAK: not settled. Two cells with opposite strains lie on average 0.24 meV per atom lower than they would if their stress were linear in the strain, so the stresses give no reliable elastic constants. That happens where the atoms are about to shift off their places, and any strain of that kind tips them."]}, "run_times": {"this_calculation": ["The learned potential PET-OMat, finite-difference Hessian to precondition DFT's relaxation, 9 runs (12 atoms): 8 to 15 s each on 4 vCPUs, summing to 97 s.", "VASP, LAK relaxation in a fixed cell for the elastic constants, 9 runs (12 atoms, 60 k-points): from 17 min (9 steps) to 2.1 h (22 steps) on 16 vCPUs, summing to 11 h.", "Together these used 171 vCPU-hours."]}}